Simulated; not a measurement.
{"formula": "Sr2Ti6O13", "space_group": "C2/m", "property": "surface energy and band edges", "of": {"face": "(1 0 0)", "terminations": ["O, with Sr at 0.71 Å beneath it as cut", "Sr, with O at 0.24 Å beneath it as cut"]}, "method": {"name": "r²SCAN+U (U = 1.4 eV on Ti) on a slab, with HSE06 for the band edges that are marked so", "program": "dft", "known_error": "Magnets with a gap are untested, and on ten faces of other crystals ionisation energies were on average 0.8 eV too low in r²SCAN and 0.4 eV off in HSE06, and up to 1.7 and 1.1 too low. No slab in those tests had a U."}, "notes": ["The band edges are the crystal's own, and leave out the face's states in the gap, which either side may hold.", "The moments are sizes, for each element's outermost atoms, however deep those lie. Each is within a sphere whose radius is about 0.4 of its atom's shortest bond, so a change in that bond at the face changes the value by that alone.", "The cut breaks 22.5 Sr–O (2.60 to 2.97 Å) and 2.8 Ti–O (1.88 Å) bonds per nm², for the two new faces together.", "The slab's two sides differ, so its energy and stress are their means, and any pair of numbers is in the order of the terminations.", "With a U, the d or f electrons at a face may have several states, and no other was sought.", "The slab is bare and stoichiometric. A learned potential (PET-OMat) chose its cut and starting positions, from which r²SCAN+U relaxed it, with its middle held. A reconstruction may have been missed.", "The remaining notes are on the crystal's structure and ground state.", "r²SCAN+U can choose the wrong magnetic order, or give one to a crystal that really has none.", "A U can give moments to a compound with one d electron that really has none, as it does the metal SrVO₃, and VO₂, whose ions really pair."], "caution": "Some of these results are doubtful; see the notes after them.", "values": {"mean_surface_energy_J_per_m2": 0.97, "ionisation_energy_eV": [4.25, 3.34], "electron_affinity_eV": [3.45, 2.53], "ionisation_energy_hse06_eV": [4.58, 3.97], "electron_affinity_hse06_eV": [3.19, 2.58], "filled_surface_states_above_valence_top_eV": 0.38, "mean_tensile_surface_stress_averaged_over_directions_N_per_m": 0.7, "outer_atoms_move_out_from_slab_middle_A": [{"O": -0.17}, {"Sr": -0.52}], "moment_within_spheres_of_topmost_atoms_μB": [{"Ti": 0.0}, {"Ti": {"least": 0.06, "greatest": 0.63}}], "their_moment_within_spheres_in_the_crystal_μB": [{"Ti": 0.0}, {"Ti": 0.0}]}, "structure": {"cell": {"a": 14.824, "b": 3.894, "c": 9.111, "beta": 98.34}, "sites": [["Sr", "4i", 0.4514, 0, 0.2213], ["Ti", "4i", 0.1209, 0, 0.0982], ["Ti", "4i", 0.1644, 0, 0.4435], ["Ti", "4i", 0.2446, 0, 0.7745], ["O", "2a", 0, 0, 0], ["O", "4i", 0.0647, 0, 0.2996], ["O", "4i", 0.1249, 0, 0.6205], ["O", "4i", 0.1656, 0, 0.9153], ["O", "4i", 0.2362, 0, 0.2494], ["O", "4i", 0.3006, 0, 0.5692], ["O", "4i", 0.376, 0, 0.8862]], "relaxed_in": "r²SCAN+U (U = 1.4 eV on Ti)", "starting_structure": "a measured one from the Crystallography Open Database", "slab": {"atoms": 126, "thickness_A": 22.0, "surface_cell": {"a": 7.79, "b": 9.11, "gamma": 90.0}}}, "ground_state": {"method": "r²SCAN+U", "program": "dft", "energy_above_hull_meV_per_atom": 16, "magnetic_order": "antiferromagnetic"}, "notes_on_the_results": {"notes": ["The slab was started in the crystal's magnetic order, and no other was tried, but the spins of some Ti atoms near a face turned over.", "Another cut of this face gives 0.89 J/m²."]}, "run_times": {"this_property": ["The learned potential PET-OMat, first guess at the structure, which DFT may not use (42 atoms): 13 s on 4 vCPUs (Intel Xeon).", "The learned potential PET-OMat, screening and relaxations of candidate slabs, 4 runs: from 2.1 min (at most 96 atoms, 1 face) to 10 min (at most 200 atoms, 6 faces) on 16 vCPUs (AMD EPYC), summing to 24 min.", "r²SCAN+U relaxation in a fixed cell, 3 runs (84 atoms, spin-polarised, cell with vacuum): from 23 min (9 k-points, 7 steps) to 93 min (9 k-points, 17 steps) on 16 vCPUs (AMD EPYC), summing to 2.7 h.", "r²SCAN+U relaxation in a fixed cell, 6 runs (spin-polarised, cell with vacuum): from 21 min (126 atoms, 6 k-points, 8 steps) to 2.0 h (126 atoms, 20 k-points, 8 steps) on 32 vCPUs, summing to 7.0 h.", "r²SCAN+U single point, 9 runs (spin-polarised): from 65 s (42 atoms, 4×4×4 k-mesh) to 32 min (84 atoms, 16 k-points, cell with vacuum) on 16 vCPUs, summing to 79 min.", "r²SCAN+U single point, 12 runs (spin-polarised): from 3.7 min (42 atoms, 378 k-points) to 7.0 h (126 atoms, 56 k-points, cell with vacuum) on 32 vCPUs, summing to 14 h.", "r²SCAN+U single point with band energies, 4 runs (126 atoms, spin-polarised, cell with vacuum): from 19 min (12 k-points, bands at 17 k-points) to 2.3 h (16 k-points, bands at 20 k-points) on 32 vCPUs, summing to 4.5 h.", "r²SCAN+U single point with band energies, 2 runs (42 atoms, bands at 1 k-point, spin-polarised): 36 s (18 k-points) and 72 s (48 k-points) on 16 vCPUs (Intel Xeon).", "HSE06 single point with band energies (42 atoms, 18 k-points, bands at 5 k-points, spin-polarised): 17 min on 32 vCPUs (AMD EPYC).", "HSE06 single point, 4 runs (84 atoms, spin-polarised, cell with vacuum): from 2.4 h (6 k-points) to 6.3 h (9 k-points) on 32 vCPUs, summing to 14 h.", "r²SCAN+U relaxation in a fixed cell, with its SCF unconverged (84 atoms, 9 k-points, spin-polarised, cell with vacuum): 16 min on 16 vCPUs (AMD EPYC).", "r²SCAN+U single point, with its SCF unconverged (126 atoms, 56 k-points, spin-polarised, cell with vacuum): 5.2 h on 32 vCPUs (Intel Xeon).", "r²SCAN+U single point, out of memory (126 atoms, 56 k-points, spin-polarised, cell with vacuum): 44 s on 32 vCPUs (Intel Xeon).", "HSE06 single point, with its SCF unconverged (84 atoms, 9 k-points, spin-polarised, cell with vacuum): 12 min on 32 vCPUs (AMD EPYC).", "Together these used 1541 vCPU-hours.", "These runs were for 4 cuts of its faces together."]}}